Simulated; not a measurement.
{"formula": "Rb2CuCl7", "space_group": "I4/mmm", "property": "refractive index and optical absorption", "method": {"name": "r²SCAN+rVV10 by independent particles, moved to HSE06's gap, without excitons, local fields, phonons or spin–orbit coupling", "program": "dft", "known_error": "In our tests on 54 crystals with direct gaps over 1.2 eV, it missed the refractive index measured below the gap by 3% on average, while Abbe numbers were about a quarter too high, and absorption near the edge was often only half the measured."}, "notes": ["Local fields, which are strong in a molecule or a molecular ion, would lower the index most along its bonds, and can halve the birefringence.", "Coordinates of k are in the reciprocal axes of the conventional cell.", "The remaining notes are on the crystal's structure and ground state.", "DFT overbinds the Cl₃⁻ ion. In our test of the free ion, Cl⁻ and Cl₂ bind by 1.07 eV in CCSD(T), but by 1.50 in r²SCAN and 1.29 in HSE06. So a crystal that holds it can seem more stable than it is, by about that difference for each ion. In our tests on three salts of Br₃⁻ and I₃⁻, which are measured from the solid halogens, r²SCAN and HSE06 differed by under 0.1 eV, against 0.6 to 0.7 for those of F₃⁻.", "r²SCAN+rVV10 puts Cu's and Ag's filled d levels too high, so such a compound's gap is typically 1 to 2 eV too narrow, and can close."], "caution": "Some of these results are doubtful; see the notes after them.", "structure": {"cell": {"a": 7.305, "c": 10.156}, "sites": [["Rb", "4d", 0, 0.5, 0.25], ["Cu", "2a", 0, 0, 0], ["Cl", "2b", 0, 0, 0.5], ["Cl", "4e", 0, 0, 0.2756], ["Cl", "8h", 0.2109, 0.2109, 0]], "relaxed_in": "r²SCAN+rVV10", "starting_structure": "a calculated one from the Alexandria database"}, "values": {"refractive_index_at_long_wavelengths": 2.34, "electronic_permittivity": 5.5, "refractive_index_at_589_nm": 2.97, "refractive_index_at_589_nm_by_polarisation": {"across c": 3.2, "along c": 2.52}, "birefringence_at_long_wavelengths": 0.103, "birefringence_at_589_nm": 0.683, "abbe_number": null, "onset_of_direct_absorption_at_1_per_μm_eV": 1.73, "onset_above_band_gap_eV": 0.0, "onset_of_direct_absorption_at_10_per_μm_eV": 1.8, "direct_absorption_at_589_nm_per_μm": 42, "efficiency_of_an_ideal_solar_cell_0.5_μm_thick_by_direct_absorption_percent": 28.4}, "ground_state": {"method": "r²SCAN+rVV10", "program": "dft", "energy_above_hull_meV_per_atom": 21, "magnetic_order": "none"}, "notes_on_the_results": {"notes": ["Every transition is moved up by 0.79 eV, which makes the least direct gap 1.73 eV, as in HSE06. That is also its band gap, to within 0.02 eV.", "The transition across r²SCAN+rVV10's least direct gap, at the zone-boundary point k = (0.5, 0.5, 0.5), is allowed: its Kane energy 2|p|²/m is 1.40 eV, as a mean over polarisations (2.1 across c and 0.00 along c). That is summed over the 2 transitions within about 0.03 eV of the lowest.", "Some polarisation reaches 1 per μm at 1.73 eV, and at 2.79 eV all of them do, a spread of 1.06 eV. By axis, it is first reached at 1.73 eV across c and 2.79 eV along c.", "Up to 9 eV, the mean ε₂, smoothed by 0.1 eV, has peaks of 9.6 at 2.1 eV, 8.6 at 3.9 eV and 0.50 at 6.0 eV.", "Light of 589 nm lies above the direct gap, so the index there is the real part of a complex one, which we haven't tested and which can change fast with the wavelength. The mean index doesn't rise from 656 nm to 486, where it is 3.42 and 1.64, so it has no Abbe number.", "The mean indices, the absorption, its onsets and the efficiency are from n and k averaged over the three principal polarisations, whose permittivities are the eigenvalues of the complex tensor. The electronic permittivity is the mean of those eigenvalues in the static limit, and so needn't be the mean index squared. At 589 nm the three polarisations have indices of 2.52, 3.20 and 3.20, and coefficients 4πk/λ of 0.08, 63 and 63 per μm. Where the polarisations differ much, a real film or powder can be far from their mean, depending on its grains' size and orientation.", "Sunlight (AM1.5G) offers 21.8 mA/cm² above the band gap of 1.72 eV, of which a film 500 nm thick on a mirror, with no reflection at its front, absorbs 21.6. With only the radiative loss of a perfect absorber with that gap, a film's efficiency would be 28.4%.", "At photon energies where a polarisation has a negative ε₁ and an ε₂ under 0.05, it reflects light and hardly absorbs it, so its k counts as zero in the absorption, the onsets and the efficiency.", "If this gap lies between the filled and the empty d levels of Cu, HSE06 may overstate it, since in pyrite it sets such levels over 1 eV farther apart than GW does (Zhang and Jiang, 2021, Front. Chem. 9, 747972). The onsets would then be too high, and the index too low.", "The onsets share the error of HSE06's gap. In our one test on a compound with trivalent Cu, Ag or Au, the mixed-valent AgO, HSE06's gap was a few tenths of an eV narrower than the measured one. But that measurement is probably of its wider, direct gap, so the test may show no error. HSE06 often overstates other metals' gaps between d levels.", "The remaining notes are on the crystal's structure and ground state.", "Another structure of this formula, one built by analogy with a form of Rb₂AgCl₇, in space group C2/m, lies 5 meV per atom below the crystal."]}, "run_times": {"this_property": ["HSE06 single point with band energies (10 atoms, 75 k-points, bands at 6 k-points): 35 s on 16 vCPUs (Intel Xeon).", "r²SCAN+rVV10 single point with independent-particle optics (10 atoms, 75 k-points, 92 bands, k·p interpolation between the k-points): 34 s on 4 vCPUs (Intel Xeon).", "r²SCAN+rVV10 single point with independent-particle optics (10 atoms, 75 k-points, 1 k-point for the optics, 16 empty bands): 25 s on 4 vCPUs (Intel Xeon).", "Together these used 13 vCPU-minutes."]}}